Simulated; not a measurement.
{"formula": "EuCd2P2", "space_group": "P-3m1", "property": "relaxed structure and ground state", "method": {"name": "BLYP", "program": "dft", "in_general": "The crystal is relaxed with density functional theory in a plane-wave PAW code, using BLYP, a GGA functional, with spin. DFT starts from a learned potential's guess (PET-MAD or PET-OMat) where that lies near the starting structure, and from the starting structure too where the guess goes far. A few collinear magnetic orders are tried wherever a moment survives, and the relaxation keeps the starting symmetry unless such an order lowers it. All this is at 0 K, for perfectly ordered crystals, without zero-point energy, spin–orbit coupling, a Hubbard U or long-range dispersion forces."}, "notes": ["Eu's 4f electrons are in the valence. Functionals often place such levels poorly, and we haven't tested BLYP on them."], "caution": "Some of these results are doubtful; see the notes after them.", "values": {"volume_Å3_per_atom": 25.11, "density_g_per_cm3": 5.8, "formation_energy_eV_per_atom": -0.631, "band_gap_eV": 0.0, "magnetic_order": "ferromagnetic", "net_spin_moment_μB_per_formula_unit": 6.97, "largest_atomic_spin_moment_μB": 6.81}, "structure": {"cell": {"a": 4.453, "c": 7.311}, "sites": [["Eu", "1a", 0, 0, 0], ["Cd", "2d", "1/3", "2/3", 0.3602], ["P", "2d", "1/3", "2/3", 0.7545]], "relaxed_in": "BLYP", "starting_structure": "a calculated one from the Materials Project", "before_relaxation": {"space_group": "P-3m1", "cell": {"a": 4.34, "c": 7.133}, "sites": [["Eu", "1a", 0, 0, 0], ["Cd", "2d", "1/3", "2/3", 0.3616], ["P", "2d", "1/3", "2/3", 0.753]]}}, "notes_on_the_results": {"notes": ["Relaxed EuCd₂P₂: space group P-3m1, 5 atoms in the primitive cell, 25.11 Å³ per atom, 5.80 g/cm³", "Neighbours: Eu has 6 P at 3.14 Å and 6 Cd at 3.68 Å [EuP₆ octahedron]. Cd has 4 P (3 at 2.70 and 1 at 2.88 Å), 3 Cd at 3.28 Å and 3 Eu at 3.68 Å [CdP₄ tetrahedron]. P has 4 Cd (3 at 2.70 and 1 at 2.88 Å) and 3 Eu at 3.14 Å.", "Formation energy: −0.631 eV per atom, from bcc Eu (space group Im-3m, antiferromagnetic in BLYP), hcp Cd (space group P6_3/mmc) and black P (space group Cmce; measured enthalpies usually start from red P or else from white P, which lies higher).", "Magnetism: undecided, since the lowest states are too close to rank with confidence. One has opposed spins and no net moment, and the results here are for another, which is ferromagnetic, with a net moment of 6.97 μB per formula unit (μ₀M = 0.647 T). The moments within atomic spheres, whose radii are about 0.4 of each atom's shortest bond and so grow with it, are Eu 6.81 μB.", "This is the lowest state found from four collinear starts. On the structure relaxed from parallel spins, rougher runs with fewer k-points give the states these energies in meV per Eu, by the share of Eu–Eu pairs that are opposed: parallel, 0; none at 4.45 Å and all at 7.31 Å, +1.6; 2/3 at 4.45 Å and all at 7.31 Å, +7.4; 2/3 at 4.45 Å and none at 7.31 Å, +7.9. With the full k-points, and relaxed only where that promised a gain, the best other state lies 1.2 meV per Eu higher.", "Band gap (BLYP): none, as the valence and conduction bands overlap, by at least 0.39 eV. The density of states at the Fermi level, averaged over about 0.1 eV, is 0.11 per eV per atom. Its spin polarisation is 71%, in favour of the majority spin."]}, "run_times": {"this_calculation": ["BLYP single point, 8 runs (spin-polarised): from 4 s (5 atoms, 108 k-points) to 16 s (10 atoms, 450 k-points) on 4 vCPUs (AMD EPYC), summing to 79 s.", "BLYP relaxation (5 atoms, 450 k-points, spin-polarised, 6 steps): 12 s on 4 vCPUs (AMD EPYC).", "BLYP single point with band energies, 2 runs (5 atoms, 900 k-points, spin-polarised): 14 s (bands at 678 k-points) and 20 s (bands at 237 k-points) on 16 vCPUs (AMD EPYC).", "BLYP single point with band energies (5 atoms, 900 k-points, bands at 3 k-points, spin-polarised): 10 s on 4 vCPUs (AMD EPYC).", "Together these used 16 vCPU-minutes."]}}